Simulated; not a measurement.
{"formula": "K3In5Se8", "space_group": "P422", "property": "Bader charges", "method": {"name": "r²SCAN+rVV10, with Bader's analysis of the density", "program": "our DFT code", "known_error": "In our tests on over 100 crystals, our DFT code's and VASP's mean charges of an element differed by 0.01 e in the median, and by about 0.3 e at most, in perchlorates, where our DFT code's match a calculation with all the electrons."}, "notes": ["Sites are numbered by element in the order of the structure's list, and are given only where an element's atoms differ by 0.05 e or more.", "A Bader charge is not an oxidation state: in a salt it's usually smaller, and in an alloy it also counts how the atoms share the space.", "Our own script averages the atoms' charges, and gives any maximum of the density on a bond between two like atoms of a non-metal or metalloid to those atoms.", "The remaining notes are on the crystal's structure and ground state.", "The gap in r²SCAN+rVV10 is typically 20 to 30% too narrow, by our tests."], "values": {"mean_charges_e": {"K": 0.8, "In": 1.02, "Se": -0.94}, "charges_of_unlike_sites_e": {"In1": 0.62, "In2": 1.11, "In3": 1.13}, "mean_basin_volumes_Å3": {"K": 20.1, "In": 21.2, "Se": 34.6}}, "structure": {"cell": {"a": 8.013, "c": 6.902}, "sites": [["K", "1a", 0, 0, 0], ["K", "1b", 0, 0, 0.5], ["K", "1c", 0.5, 0.5, 0], ["In", "1d", 0.5, 0.5, 0.5], ["In", "2e", 0.5, 0, 0], ["In", "2f", 0.5, 0, 0.5], ["Se", "8p", 0.1743, 0.3267, 0.7495]], "relaxed_in": "r²SCAN+rVV10", "starting_structure": "a calculated one, made by putting other elements into a structure from the Materials Project or the Crystallography Open Database and relaxing it with the learned potential PET-OMat"}, "ground_state": {"method": "r²SCAN+rVV10", "program": "our DFT code", "energy_above_hull_meV_per_atom": 26, "magnetic_order": "none"}, "run_times": {"this_property": ["Our DFT code, r²SCAN+rVV10 single point with Bader charges (16 atoms, 96 k-points): 56 s on 4 vCPUs (Intel Xeon)."]}}